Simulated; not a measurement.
{"formula": "Sc6SnSb2Se3", "space_group": "C2/m", "property": "Mössbauer parameters", "of": {"nucleus": "121Sb"}, "method": {"name": "r²SCAN", "program": "dft", "known_error": "In our tests its isomer shifts missed 16 measured ones by 0.5 mm/s on average, and its quadrupole couplings missed 83 measured ones of various elements, three of them Sb's, by 10% in the median."}, "notes": ["The parameters are for atoms at rest. Velocities are for the γ ray of 37.13 keV. The coupling is eQVzz, for the ground level's tabulated quadrupole moment Q of −543 mb (Stone, IAEA, INDC(NDS)-0833, 2021).", "The isomer shift is against InSb, from the density at the nucleus by a straight line that is fitted to the measured shifts of 16 sites. In our tests that line put InSb itself at +0.47 mm/s, and not at zero. How well it ranks similar crystals hasn't been tested.", "Spin–orbit coupling is left out, which can move the gradients at and beside Sn and Sb. In our tests it moved some heavy elements' by next to nothing, and Bi's in Bi₂Se₃ by over half."], "caution": "Some of these results are doubtful; see the notes after them.", "structure": {"cell": {"a": 17.564, "b": 3.999, "c": 8.074, "beta": 104}, "sites": [["Sc", "4i", 0.1647, 0, 0.5883], ["Sc", "4i", 0.1675, 0, 0.075], ["Sc", "4i", 0.4965, 0, 0.2531], ["Sn", "2a", 0, 0, 0], ["Sb", "4i", 0.3338, 0, 0.6677], ["Se", "2c", 0, 0, 0.5], ["Se", "4i", 0.3323, 0, 0.1676]], "relaxed_in": "r²SCAN", "starting_structure": "a calculated one from the Alexandria database"}, "values": {"sites": {"Sb": {"isomer_shift_mm_per_s": 1.48, "quadrupole_coupling_mm_per_s": 0.24, "Vzz_1e21_V_per_m2": -0.54, "asymmetry": 0.66, "Vzz_axis": "at 52° to its shortest bond (to Sc)"}}}, "ground_state": {"method": "r²SCAN", "program": "dft", "energy_above_hull_meV_per_atom": 46, "magnetic_order": "none"}, "notes_on_the_results": {"notes": ["At Sb, a coarser mesh of k-points changes the quadrupole coupling by 0.03 mm/s.", "By Löwdin's projections, Sb's valence shell holds 1.58 s and 4.08 p electrons, of which the p orbital along the axis of Vzz holds 1.39 electrons, and the two across it 1.35 each on average. These counts move charge from anions to cations, so they compare only between sites with like neighbours, and to about 0.03 electron. In our tests an imbalance of under 0.2 electron followed the gradient poorly. In a few test crystals an s electron was worth about −19 mm/s of shift, and a p electron +1."]}, "run_times": {"this_property": ["r²SCAN single point with electric field gradients, 2 runs (12 atoms): 23 s (405 k-points) and 28 s (756 k-points) on 16 vCPUs.", "r²SCAN single point (12 atoms, 405 k-points): 25 s on 16 vCPUs (AMD EPYC).", "Together these used 20 vCPU-minutes."]}}